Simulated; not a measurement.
{"step": "Ru(dmpd)2* + H* → Ru(dmpd)* + Hdmpd*", "abbreviations": {"dmpd": "2,4-dimethylpentadienyl, C7H11", "Hdmpd": "2,4-dimethyl-1,3-pentadiene, C7H12"}, "face": "Ru(10-11)", "about": "Part of a network of reactions for the thermal atomic layer deposition of Ru on itself. The slab was cut from the crystal at rev-vdW-DF2's lattice (a = 2.711, c = 4.276 Å), and is 6.5 Å thick, with its lowest 50% of atoms held. In rev-vdW-DF2 its surface energy is 10% above that of the lowest face that was tried, (0001). In rev-vdW-DF2's tests of this slab with Cl, CO and an adatom, a finer k-mesh than the energies' moved an energy of adsorption by up to 0.02 eV (1.0%), a wider cell (where the site was the same) by 0.008 eV (0.4%), and more held layers by 0.09 eV (4.8%), where the percentages are of those energies' mean size.", "method": "Plane-wave PAW DFT in our DFT code. rev-vdW-DF2 made the structures and vibrations, from starts that learned potentials proposed, and r²SCAN+rVV10, optB88-vdW and RPBE are single points on those structures. optB88-vdW is close kin to rev-vdW-DF2, so their agreement shows little, and RPBE has no dispersion, so it binds large fragments too weakly. A star marks what is adsorbed. Each fragment is alone in its cell on a clean face, where a film that grows is crowded and rough. Energies are electronic, with no zero-point energy unless they say so. The slab is Ru96, with its lowest 48 atoms held, in a cell of 1.59 nm² by 27.5 Å, with a dipole correction. Its k-mesh is 2×2 shifted for structures and 2×2 shifted for energies, which are extrapolated from a Gaussian smearing of 0.2 eV. Each energy had a search for lower electronic states. rev-vdW-DF2's also tested for a magnet, and the other methods have spin only where it found one. Wavenumbers are with the slab held still, so by the reduced mass the stretch of a bond to one of its atoms is too low, by up to about half where that atom is much the lighter. Reactants and products are each at their lowest found, and apart, from runs that aren't among those timed here. For a metal complex that any cycle doses, a whole silane, H2, O2, O3 and N2O, that is only among the forms in which it lands from the gas. Atoms count as bonded within 1.22 times the sum of their covalent radii plus 0.1 Å, and hollows of different stacking aren't told apart.", "search": "The learned potential PET-MAD began 64 scans, and refined the lowest. Another learned potential climbed from 32 copies of the lowest tops. A second search began from a low pose of Ru(dmpd)2* that DFT had relaxed. DFT tried 5 of the lowest paths, and a lower one may exist. Moves between sites and conformers are taken to be faster than the step. One calculator jumped between all these structures, which is the likely cause of any warning on its trajectory's energy.", "known_errors": ["Against 15 barriers of small molecules on Ru, Rh, Ir and NiAl, derived from measurements (three are those of functionals that match molecular beams, one of them RPBE), the mean absolute error was 0.41 eV (46% of the mean size) in rev-vdW-DF2, 0.50 (55%) in r²SCAN+rVV10, 0.35 (39%) in optB88-vdW and 0.16 (18%) in RPBE. On average rev-vdW-DF2 put the 7 from the gas 0.56 eV (77%) too low, the 5 splittings on the surface 0.29 eV (31%) too low and the 3 recombinations 0.28 eV (22%) too high. In rev-vdW-DF2, 29 differences between them of over 0.2 eV (0.87 on average) were 58% off, and 86% had the right sign. So rev-vdW-DF2 missed our pass mark (0.2 eV and 25%, with differences under 50% off and 85% right in sign). RPBE met it. Trends between faces are barely tested. No measured case had a halogen, a precursor or a large ligand, or was on Mo or a silicide.", "In all 26 whole reactions that were checked against tabulated enthalpies (of metal halides, carbonyls and RuO₄), all four methods put the way from the gaseous precursor to the film too far uphill, by a mean 1.6 to 1.9 eV a molecule (47% to 57% of the mean size). Their spread doesn't show this error, and how it's shared among the steps is unknown.", "A random 162 steps were searched again on PET-MAD alone, about three times as hard and from another seed. In rev-vdW-DF2 its top was over 0.1 eV lower (about 14% of a typical barrier) in 24, and that much higher in 11. Only 10 of the lower ones were converged saddles that lead to the products, and those were at most 0.5 eV lower.", "As a test of the program alone, VASP made r²SCAN+rVV10 single points on the same structures for 1099 steps of smaller fragments without spin. Its barriers differed from our DFT code's by a mean 0.004 eV (0.6% of their mean size), and by at most 0.03."], "outcome": "On the lowest proposed path DFT couldn't converge this step's saddle, so the barrier is only an estimate, which may be too high or too low. The top is no stationary point: DFT relaxed it with its reacting coordinates held where PET-MAD's path was highest, and with springs on any other bond within the adsorbate that was about to part. ", "reaction_energy_eV": {"rev-vdW-DF2": -3.29, "r²SCAN+rVV10": -3.5, "optB88-vdW": -3.22, "RPBE": -2.6, "range": "0.90 eV, 29% of their mean size (0.28 eV without RPBE)", "signs": "agree"}, "in_rev-vdW-DF2": {"apart": {"Ru(dmpd)2*": "C to 2 Ru (×2); C to 1 Ru (×2)", "H*": "H to 3 Ru", "Ru(dmpd)*": "Ru to 5 Ru; C to 2 Ru; H to 1 Ru; C to 1 Ru (×3)", "Hdmpd*": "C to 2 Ru; H to 1 Ru; C to 1 Ru (×3)"}, "at_the_top": {"bonds_to_the_slab_Å": {"C20–Ru(s)": [2.21, 2.38], "C23–Ru(s)": [2.17], "C28–Ru(s)": [2.42], "C30–Ru(s)": [2.12], "C31–Ru(s)": [2.27, 2.47], "H38–Ru(s)": [1.79, 1.79]}, "own_bonds_Å": {"Ru1–C2": 2.15, "Ru1–C5": 2.15, "C2–C5": 1.43, "C5–C6": 1.51, "Ru1–C10": 2.15, "C5–C10": 1.43, "Ru1–C12": 2.15, "C10–C12": 1.44, "Ru1–C13": 2.15, "C12–C13": 1.43, "C12–C16": 1.51, "Ru1–C20": 2.4, "Ru1–H21": 1.93, "C20–H21": 1.18, "Ru1–C23": 2.53, "C20–C23": 1.48, "C23–C24": 1.51, "C23–C28": 1.46, "C28–C30": 1.46, "Ru1–C31": 2.41, "C30–C31": 1.47, "Ru1–H32": 1.95, "C31–H32": 1.15, "C30–C34": 1.51}, "bader_charge_e": -0.45, "bader_charges_e": {"Ru1": 0.67, "C2": -0.11, "C5": -0.06, "C6": 0.02, "C10": -0.1, "C12": -0.06, "C13": -0.11, "C16": 0.02, "C20": -0.3, "C23": -0.15, "C24": 0.03, "C28": -0.12, "C30": -0.1, "C31": -0.3, "C34": 0.03}, "work_function_eV": {"clean": 5.2, "with_it": 3.9}, "d_band_centre_of_the_bonded_atoms_when_clean_eV": -1.38, "largest_move_of_a_slab_atom_Å": 0.16, "wavenumbers_cm-1": "21 37 50 68 75 84 100 110 136 162 172 175 197 207 216 223 232 234 246 256 294 321 347 363 372 386 412 417 428 432 437 450 484 494 515 536 555 584 707 719 752 796 800 833 840 850 863 909 916 920 948 954 966 975 980 991 994 1002 1004 1005 1009 1045 1063 1094 1128 1149 1182 1212 1258 1261 1280 1297 1304 1331 1346 1348 1350 1353 1355 1359 1401 1408 1410 1414 1415 1421 1424 1426 1430 1444 1468 1476 2074 2390 2860 2892 2902 2908 2956 2962 2969 2973 2983 2987 2994 2994 3010 3013 3015 3016 3023 3091 3097 3102", "structure_Å": "Ru1 0.00 0.00 3.39; C2 0.98 0.92 5.06; H3 0.53 0.62 6.00; H4 1.19 1.99 5.00; C5 1.92 0.08 4.37; C6 3.18 0.63 3.77; H7 3.16 1.73 3.68; H8 4.03 0.37 4.42; H9 3.39 0.20 2.77; C10 1.59 -1.28 4.06; H11 2.30 -1.79 3.39; C12 0.33 -1.94 4.25; C13 -0.74 -1.29 4.93; H14 -0.62 -0.84 5.92; H15 -1.73 -1.75 4.78; C16 0.14 -3.25 3.55; H17 0.71 -3.31 2.60; H18 0.50 -4.07 4.19; H19 -0.92 -3.45 3.33; C20 -1.53 -0.84 1.74; H21 -0.36 -0.97 1.76; H22 -1.98 -1.79 2.02; C23 -2.28 0.30 2.31; C24 -3.53 0.00 3.10; H25 -3.94 -0.99 2.85; H26 -4.32 0.74 2.87; H27 -3.33 0.04 4.19; C28 -1.93 1.71 2.16; H29 -2.75 2.36 2.49; C30 -0.65 2.40 2.23; C31 0.63 1.77 1.87; H32 0.83 0.65 1.75; H33 1.51 2.31 2.21; C34 -0.61 3.66 3.07; H35 0.29 4.25 2.86; H36 -0.62 3.40 4.15; H37 -1.49 4.29 2.86; H38 2.23 3.76 1.03; Ru(s) -0.30 -1.22 -0.26; Ru(s) -2.38 0.45 0.15; Ru(s) -0.55 2.59 0.12; Ru(s) 1.45 0.89 -0.28; Ru(s) 3.20 2.97 -0.26; Ru(s) 1.12 4.74 0.03"}}, "notes": ["Ru(dmpd)2* is taken as it lands from the gas, with no full bond from its Ru to the slab. A form with one may be much lower, and may be the one in which it lands on another face.", "Whatever has over nine atoms other than H is in a wider cell than the rest. Each energy is taken against its own cell's clean slab."], "run_times": ["a search for a fragment's poses with the learned potential PET-MAD (133 atoms): 1,386 s on 16 vCPUs (Intel Xeon).", "a search for a step's saddles with the learned potential PET-MAD, 2 runs (134 atoms): 5,840 to 6,296 s each on 16 vCPUs (AMD EPYC).", "rev-vdW-DF2 search for a saddle and its ends in our DFT code, with the learned potential PET-MAD choosing the steps, 2 runs (134 atoms): 15,461 to 31,802 s each on 16 vCPUs (Intel Xeon).", "rev-vdW-DF2 relaxation of a slab in our DFT code (96 atoms): 107 s on 16 vCPUs (Intel Xeon).", "rev-vdW-DF2 single point on a slab in our DFT code, with a search for lower electronic states, 3 runs (96 to 134 atoms): 41 to 812 s each on 16 vCPUs (AMD EPYC, Intel Xeon).", "r²SCAN+rVV10 single point on a slab in our DFT code, with a search for lower electronic states, 2 runs (96 to 134 atoms): 284 to 411 s each on 16 vCPUs (AMD EPYC, Intel Xeon).", "optB88-vdW single point on a slab in our DFT code, with a search for lower electronic states, 2 runs (96 to 134 atoms): 58 to 100 s each on 16 vCPUs (AMD EPYC).", "RPBE single point on a slab in our DFT code, with a search for lower electronic states, 2 runs (96 to 134 atoms): 48 to 75 s each on 16 vCPUs (AMD EPYC, Intel Xeon).", "searches for saddles and their ends with a learned potential, and not DFT (134 atoms): 33 s on one shared H100.", "rev-vdW-DF2 relaxation of a held top in our DFT code, with the learned potential PET-MAD choosing the steps (134 atoms): 362 s on 16 vCPUs (Intel Xeon).", "rev-vdW-DF2 force constants of an adsorbate by finite differences in our DFT code, 7 runs (134 atoms): 1,120 to 4,180 s each on 16 vCPUs (AMD EPYC, Intel Xeon)."]}